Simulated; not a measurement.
{"formula": "BaMgZnSn2", "space_group": "I-4m2", "property": "plasma frequency and Fermi velocity", "method": {"name": "r²SCAN", "program": "The DFT code and BoltzTraP2 26.3.1", "known_error": "In our tests on 28 metals, its plasma frequencies missed the measured ones by 13% in the median and were mostly too high, most of all in the magnets Fe and FeSn, at 1.7 and 2.6 times the measured."}, "notes": ["BoltzTraP2 interpolated the bands from 918 irreducible k-points. The sums over the Fermi surface are at 300 K, without spin–orbit coupling. The plasma frequency is Drude's, unscreened. All electrons are taken to have one mean free path λ, which isn't calculated. Correlations that make electrons heavier are left out."], "structure": {"cell": {"a": 4.83, "c": 11.871}, "sites": [["Ba", "2a", 0, 0, 0], ["Mg", "2c", 0, 0.5, 0.25], ["Zn", "2d", 0, 0.5, 0.75], ["Sn", "4e", 0, 0, 0.3776]], "relaxed_in": "r²SCAN", "starting_structure": "a calculated one from the Alexandria database"}, "values": {"plasma_frequency_eV": 2.23, "rms_fermi_velocity_1e5_m_per_s": 5.47, "resistivity_times_mean_free_path_1e-16_ohm_m2": 57.3, "lowest_plasma_frequency_eV": 1.94, "highest_plasma_frequency_eV": 2.37, "resistivity_times_mean_free_path_along_best_axis_1e-16_ohm_m2": 53.3, "resistivity_times_mean_free_path_along_worst_axis_1e-16_ohm_m2": 67.4}, "ground_state": {"method": "r²SCAN", "program": "dft", "energy_above_hull_meV_per_atom": 46, "magnetic_order": "none"}, "notes_on_the_results": {"notes": ["The plasma frequency is 2.37 eV in the ab plane and 1.94 along c, with a root mean square of 2.23. On their own k-mesh, these sums have 0.18 states per eV and atom at the Fermi level.", "The resistivity times λ is 53.3 × 10⁻¹⁶ Ω m² in the ab plane and 67.4 along c, with a harmonic mean of 57.3.", "The remaining notes are on the crystal's structure and ground state.", "The crystal lies 46 meV per atom above another structure of this formula, one from our own calculations in space group P4/nmm."]}, "run_times": {"this_property": ["r²SCAN single point with band energies, 2 runs (5 atoms, 400 k-points): 15 s (bands at 60 k-points) and 24 s (bands at 153 k-points) on 4 vCPUs (AMD EPYC).", "r²SCAN single point with band energies, 5 runs (5 atoms, 400 k-points): from 9 s (bands at 320 k-points) to 23 s (bands at 918 k-points) on 16 vCPUs (AMD EPYC), summing to 74 s.", "BoltzTraP2, band interpolation and Boltzmann transport, 4 runs (5 atoms): from 6 s (5 bands, 338 irreducible k-points) to 10 s (4 bands, 918 irreducible k-points) on 4 vCPUs (AMD EPYC), summing to 30 s.", "Together these used 24 vCPU-minutes."]}}